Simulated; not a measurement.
{"formula": "Ra2AcTaO6", "space_group": "C2/m", "property": "spin–orbit splittings at the band edges", "method": {"name": "r²SCAN with spin–orbit coupling", "program": "dft", "known_error": "In our tests on 11 semiconductors with no atom heavier than tellurium, r²SCAN's split-off energies were typically 5% under the measured ones (in Carrier and Wei, arXiv:cond-mat/0403409), while its gaps are usually too narrow, and its spin splittings have had only one test against measurement (Sakano et al., arXiv:1205.3005)."}, "notes": ["The bands, and so the gap, were made self-consistent with spin–orbit coupling, with no atom moved.", "The crystal has an inversion, which with time reversal keeps every level twofold, so no band's spins are split.", "Coordinates of k are in the reciprocal axes of the conventional cell.", "The remaining notes are on the crystal's structure and ground state.", "Nearly all the compounds of Ra from which the hull is built are copies of like elements' compounds, so a missing competing phase is likelier than usual.", "In a wide-gap oxide of Ti, V, Nb, Ta, Mo or W, the gap in r²SCAN is typically 0 to 15% below the measured edge of absorption, by our tests."], "structure": {"cell": {"a": 10.793, "b": 6.235, "c": 6.311, "beta": 125.17}, "sites": [["Ra", "4i", 0.2478, 0, 0.7429], ["Ac", "2a", 0, 0, 0], ["Ta", "2d", 0, 0.5, 0.5], ["O", "4i", 0.2773, 0, 0.2163], ["O", "8j", 0.0334, 0.273, 0.3122]], "relaxed_in": "r²SCAN", "starting_structure": "a guess, made by putting other elements into another crystal's structure, with its cell estimated from like compounds, by learned potentials and a fit to DFT's volumes"}, "values": {"r²SCAN_gap_without_the_coupling_eV": 4.04, "r²SCAN_gap_with_the_coupling_eV": 3.95, "valence_top_at": "near k = (0.76, 0.29, −0.7)", "conduction_bottom_at": "zone-boundary point k = (1, 0, 0)", "valence_spin_splitting_meV": 0, "valence_spin_splitting_coefficient_α_eV_Å": 0, "conduction_spin_splitting_meV": 0, "conduction_spin_splitting_coefficient_α_eV_Å": 0}, "ground_state": {"method": "r²SCAN", "program": "dft", "energy_above_hull_meV_per_atom": 0, "magnetic_order": "none"}, "notes_on_the_results": {"notes": ["Without the coupling, neither edge is a threefold level that lies clear of the other bands, so no split-off energy is given."]}, "run_times": {"this_property": ["r²SCAN+SOC single point with band energies (10 atoms, 60 k-points, with a search for the band edges over many further k-points): 2.8 min on 16 vCPUs (AMD EPYC)."]}}